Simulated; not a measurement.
{"formula": "Zr2Co5AlB2", "space_group": "P4/mbm", "property": "magnetic moments under pressure", "method": {"name": "r²SCAN, from cells of slightly less and more volume with the shape and atoms relaxed, at 0 K", "program": "dft", "known_error": "In our tests of r²SCAN on three strongly magnetic metals, the net moment's fall with pressure was within 12% of the measured one in two of them, but three times too small in YFe₂, and in 29 crystals whose d ln m/d ln V was 1 or more, another meta-GGA found no magnetic order in half, and typically differed by a factor of two in the rest."}, "notes": ["The remaining notes are on the crystal's structure and ground state.", "r²SCAN puts the magnetic metals Cr, Fe and Co too low in energy beside many of their compounds, so one that has been made can seem unstable, most of all where that element is among its competing phases.", "r²SCAN can give a metal moments that are too large, or that the real one lacks, and can choose the wrong order."], "values": {"log_moment_slope_with_log_volume": 2.92, "hydrostatic_bulk_modulus_GPa": 203}, "structure": {"cell": {"a": 8.752, "c": 3}, "sites": [["Zr", "4g", 0.1773, 0.6773, 0], ["Co", "2c", 0, 0.5, 0.5], ["Co", "8j", 0.068, 0.2241, 0.5], ["Al", "2a", 0, 0, 0], ["B", "4g", 0.3819, 0.8819, 0]], "relaxed_in": "r²SCAN", "starting_structure": "a calculated one from the Alexandria database"}, "ground_state": {"method": "r²SCAN", "program": "dft", "energy_above_hull_meV_per_atom": 22, "magnetic_order": "ferromagnetic"}, "notes_on_the_results": {"notes": ["With 2% less and more volume (steps of 0.02 in ln V), and the shape and atoms relaxed, in the same magnetic order, the pressure changes by +4.23 and −3.87 GPa, which is a bulk modulus of 203 GPa. Each 1% of volume changes a by 0.32% and c by 0.36%.", "The integral of the spin density's size, which is 0.36 μB per atom, changes by −5.54% when squeezed and by +6.12% when stretched, so d ln m/d ln V is 2.92. The net moment changes by −0.003 and +0.004 μB per formula unit."]}, "run_times": {"this_property": ["r²SCAN relaxation in a fixed cell, 7 runs (20 atoms, 352 k-points, spin-polarised): from 54 s (2 steps) to 2.1 min (4 steps) on 16 vCPUs (Intel Xeon), summing to 8.9 min."]}}